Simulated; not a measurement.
{"formula": "Na2Ti6O13", "space_group": "C2/m", "property": "relaxed structure and ground state", "method": {"name": "optB86b-vdW", "program": "VASP 6.6.1", "in_general": "The crystal is relaxed with density functional theory in VASP, a plane-wave PAW code, using optB86b-vdW, a nonlocal van der Waals functional, with spin. DFT starts from a learned potential's guess (PET-MAD or PET-OMat) where that lies near the starting structure, and from the starting structure too where the guess goes far. A few collinear magnetic orders are tried wherever a moment survives, and the relaxation keeps the starting symmetry unless such an order lowers it. All this is at 0 K, for perfectly ordered crystals, without zero-point energy, spin–orbit coupling or a Hubbard U. VASP gives the energies, forces and stresses, and our own optimiser moves the atoms and the cell, with the stress corrected for the finite cutoff."}, "structure": {"cell": {"a": 15.098, "b": 3.74, "c": 9.207, "beta": 98.8}, "sites": [["Na", "4i", 0.4614, 0, 0.2678], ["Ti", "4i", 0.1147, 0, 0.0969], ["Ti", "4i", 0.1653, 0, 0.4363], ["Ti", "4i", 0.2276, 0, 0.7695], ["O", "2a", 0, 0, 0], ["O", "4i", 0.0691, 0, 0.2931], ["O", "4i", 0.1257, 0, 0.6155], ["O", "4i", 0.1641, 0, 0.9148], ["O", "4i", 0.2406, 0, 0.2473], ["O", "4i", 0.2978, 0, 0.5704], ["O", "4i", 0.3567, 0, 0.8809]], "relaxed_in": "optB86b-vdW", "starting_structure": "a measured one from the Crystallography Open Database", "before_relaxation": {"space_group": "C2/m", "cell": {"a": 15.11, "b": 3.744, "c": 9.169, "beta": 98.98}, "sites": [["Na", "4i", 0.4611, 0, 0.2658], ["Ti", "4i", 0.1144, 0, 0.0973], ["Ti", "4i", 0.1663, 0, 0.4364], ["Ti", "4i", 0.228, 0, 0.7709], ["O", "2a", 0, 0, 0], ["O", "4i", 0.0705, 0, 0.2924], ["O", "4i", 0.1266, 0, 0.6141], ["O", "4i", 0.1637, 0, 0.9132], ["O", "4i", 0.24, 0, 0.2447], ["O", "4i", 0.297, 0, 0.5713], ["O", "4i", 0.3567, 0, 0.883]]}}, "values": {"volume_Å3_per_atom": 12.23, "density_g_per_cm3": 3.5, "formation_energy_eV_per_atom": -3.074, "band_gap_eV": 3.03, "least_direct_gap_eV": 3.05, "magnetic_order": "none"}, "measured": ["Measured at an unlisted temperature: a = 15.110 Å, b = 3.744 Å, c = 9.169 Å and β = 98.98° (Kataoka et al., Chemistry of Materials, 2011; COD 4000748). The relaxed volume is 0.3% larger. In the measured cell, the relaxed fractional coordinates put every atom within 0.03 Å of its measured place."], "notes_on_the_results": {"notes": ["Relaxed Na₂Ti₆O₁₃: space group C2/m, 21 atoms in the primitive cell, 12.23 Å³ per atom, 3.50 g/cm³", "Neighbours: Na has 10 O (4 at 2.47 to 2.61 and 6 at 2.99 to 3.31 Å) [2 more O at 3.67 to 3.71 Å]. Ti1, Ti2 and Ti3 have 6 O at 1.76 to 2.25 Å [TiO₆ octahedron, uneven bonds, angles 77 to 109°]. O1 has 2 Ti at 1.82 Å (180° apart) and 4 Na at 3.22 Å. O2 has 2 Ti at 1.81 and 2.03 Å (108° apart) and 2 Na at 2.47 Å. O3 has 2 Ti at 1.84 and 1.93 Å (109° apart) and 2 Na at 2.61 Å. O4 has 2 Ti at 1.76 and 1.94 Å (170° apart) and 2 Na at 2.99 Å. O5 and O6 have 4 Ti at 1.94 to 2.25 Å. O7 has 3 Ti (2 at 1.92 and 1 at 2.06 Å). The shortest Ti–Ti distance is 3.07 Å, Na–Ti 3.38 Å and Na–Na 3.74 Å.", "Formation energy: −3.074 eV per atom, from bcc Na (space group Im-3m), ω-Ti (space group P6/mmm; optB86b-vdW puts this form 11 meV per atom lower than hcp Ti) and O₂ molecules.", "Magnetism: no moments survive from a start with parallel spins.", "Band gap (optB86b-vdW): 3.03 eV, indirect, from a point near k = (0.3, 0.42, −0.27) to a point near k = (1, 0.33, 0). The least direct gap is 3.05 eV, at a point near k = (1, 0.35, 0). Here k is in the reciprocal axes of the conventional cell."]}, "run_times": {"this_calculation": ["VASP, optB86b-vdW single point, 2 runs (21 atoms): 73 s (25 k-points, spin-polarised, light settings) and 1.9 min (80 k-points) on 32 vCPUs (AMD EPYC).", "The learned potential PET-OMat, finite-difference Hessian to precondition DFT's relaxation (21 atoms): 13 s on 4 vCPUs (AMD EPYC).", "VASP, optB86b-vdW relaxation (21 atoms, 25 k-points, 3 steps): 3.4 min on 32 vCPUs (Intel Xeon).", "VASP, optB86b-vdW single point with band energies (21 atoms, 48 k-points, bands at 150 k-points): 7.8 min on 32 vCPUs (AMD EPYC).", "Together these used 7.6 vCPU-hours."]}}